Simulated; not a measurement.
{"formula": "YVO4", "space_group": "I4_1/a", "property": "surface energy and band edges", "of": {"face": "(1 1 2)", "termination": "O, with O at 0.87 Å beneath it as cut"}, "method": {"name": "r²SCAN on a slab, with HSE06 for the band edges that are marked so", "program": "dft", "known_error": "In our tests on ten faces, ionisation energies were on average 0.4 eV off in HSE06 and 0.8 in r²SCAN, and up to 1.1 and 1.7 too low (MgO), and seven faces' affinities 0.3 and 0.4 eV off on average, and up to 0.9 and 1.2; the surface energy is untested."}, "notes": ["The band edges are the crystal's own, and leave out the face's states in the gap.", "The cut isn't flat, but goes round some atoms.", "The cut breaks 17.0 Y–O (2.35 to 2.38 Å) bonds per nm², for the two new faces together.", "The slab is bare and stoichiometric. A learned potential (PET-OMat) chose its cut and starting positions, from which r²SCAN relaxed it, with its middle held. A reconstruction may have been missed.", "The remaining notes are on the crystal's structure and ground state.", "A real form can lie above another if it is made at high pressure or temperature. DFT can also misrank two forms, as r²SCAN puts rutile above anatase, and hcp Co above bcc.", "In our tests on thirteen oxides of pentavalent V, the gap in r²SCAN was from 13% narrower than the measured one to 30% wider, and more often wider."], "structure": {"origin_choice": 2, "cell": {"a": 5.028, "c": 11.203}, "sites": [["Y", "4a", 0, 0.25, 0.125], ["V", "4b", 0, 0.25, 0.625], ["O", "16f", 0.1446, 0.0034, 0.2946]], "relaxed_in": "r²SCAN", "starting_structure": "a calculated one from the Open Quantum Materials Database", "slab": {"atoms": 72, "thickness_A": 18.0, "surface_cell": {"a": 6.63, "b": 7.11, "gamma": 90.0}}}, "values": {"surface_energy_J_per_m2": 1.03, "ionisation_energy_eV": 7.61, "electron_affinity_eV": 4.43, "ionisation_energy_hse06_eV": 8.35, "electron_affinity_hse06_eV": 3.95, "gap_at_face_eV": 2.9, "filled_surface_states_above_valence_top_eV": 0.28, "tensile_surface_stress_averaged_over_directions_N_per_m": 1.0, "outer_atoms_move_out_from_slab_middle_A": {"O": -0.08}}, "ground_state": {"method": "r²SCAN", "program": "dft", "energy_above_hull_meV_per_atom": 24, "magnetic_order": "none"}, "notes_on_the_results": {"notes": ["The remaining notes are on the crystal's structure and ground state.", "The crystal's relaxation began in space group C2/c with 12 atoms in the primitive cell, and ended within 0.03 Å of the higher symmetry of space group I4_1/a.", "The crystal lies 24 meV per atom above another structure of this formula, a measured one (COD 9009764) in space group I4_1/amd."]}, "run_times": {"this_property": ["The learned potential PET-OMat, first guess at the structure, which DFT may not use (12 atoms): 11 s on 4 vCPUs (AMD EPYC).", "The learned potential PET-OMat, screening and relaxations of candidate slabs, 3 runs (at most 128 atoms): from 2.4 min (1 face) to 13 min (12 faces) on 16 vCPUs (AMD EPYC), summing to 18 min.", "r²SCAN relaxation in a fixed cell, 6 runs (cell with vacuum): from 9 s (24 atoms, 16 k-points, 5 steps) to 35 s (72 atoms, 9 k-points, 6 steps) on 16 vCPUs (AMD EPYC), summing to 2.0 min.", "r²SCAN single point, 8 runs: from 9 s (12 atoms, 96 k-points) to 27 s (36 atoms, 16 k-points, cell with vacuum) on 4 vCPUs (AMD EPYC), summing to 2.2 min.", "r²SCAN single point, 4 runs (cell with vacuum): from 11 s (48 atoms, 12 k-points) to 30 s (72 atoms, 12 k-points) on 16 vCPUs (AMD EPYC), summing to 78 s.", "r²SCAN single point with band energies, 3 runs (cell with vacuum): from 29 s (36 atoms, 16 k-points, bands at 38 k-points) to 52 s (72 atoms, 12 k-points, bands at 20 k-points) on 16 vCPUs (AMD EPYC), summing to 2.0 min.", "r²SCAN single point with band energies, 2 runs (12 atoms, bands at 1 k-point): 4 s (4×4×4 k-mesh) and 6 s (32 k-points) on 4 vCPUs (AMD EPYC).", "HSE06 single point with band energies (12 atoms, 32 k-points, bands at 2 k-points): 10 s on 16 vCPUs (AMD EPYC).", "HSE06 single point, 3 runs (cell with vacuum): from 13 s (24 atoms, 9 k-points) to 40 s (48 atoms, 4 k-points) on 16 vCPUs (AMD EPYC), summing to 90 s.", "Together these used 6.9 vCPU-hours.", "These runs were for 3 cuts of its faces together."]}}